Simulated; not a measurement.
{"formula": "NdMn4Al8", "space_group": "I4/mmm", "property": "magnetic moments under pressure", "method": {"name": "r²SCAN, from cells of slightly less and more volume with the shape and atoms relaxed, at 0 K", "program": "our DFT code", "known_error": "In our tests of r²SCAN on three strongly magnetic metals, the net moment's fall with pressure was within 12% of the measured one in two of them, but three times too small in YFe₂, and in 29 crystals whose d ln m/d ln V was 1 or more, another meta-GGA found no magnetic order in half, and typically differed by a factor of two in the rest; none of those tests used our PAW files with 4f in the core."}, "notes": ["The remaining notes are on the crystal's structure and ground state.", "Nd is calculated as trivalent, with its 4f electrons held in the core, so their moment and levels are left out. Its PAW file is pslibrary's, regenerated with an added f projector that was set by agreement with VASP.", "A non-collinear magnetic order, of which none was calculated, may be lower.", "r²SCAN can give a metal moments that are too large, or that the real one lacks, and can choose the wrong order."], "caution": "The crystal's structure or ground state is in some doubt; see the notes after the results.", "values": {"log_moment_slope_with_log_volume": 1.33, "hydrostatic_bulk_modulus_GPa": 92.1}, "structure": {"cell": {"a": 8.976, "c": 5.118}, "sites": [["Nd", "2a", 0, 0, 0], ["Mn", "8f", 0.25, 0.25, 0.25], ["Al", "8i", 0.3444, 0, 0], ["Al", "8j", 0.2762, 0.5, 0]], "relaxed_in": "r²SCAN", "starting_structure": "a calculated one from the Materials Project"}, "ground_state": {"method": "r²SCAN", "program": "our DFT code", "energy_above_hull_meV_per_atom": 9, "magnetic_order_without_4f_moments": "antiferromagnetic"}, "notes_on_the_results": {"notes": ["With 2% less and more volume (steps of 0.02 in ln V), and the shape and atoms relaxed, in the same magnetic order, the pressure changes by +1.93 and −1.75 GPa, which is a bulk modulus of 92.1 GPa. Each 1% of volume changes a by 0.31% and c by 0.38%.", "The integral of the spin density's size, which is 1.05 μB per atom, changes by −2.68% when squeezed and by +2.63% when stretched, so d ln m/d ln V is 1.33.", "The remaining notes are on the crystal's structure and ground state.", "Against the structure on which the magnetic orders were first compared, the lowest one's relaxation strains the crystal by up to 2.0% and shifts atoms by up to 0.04 Å."]}, "run_times": {"this_property": ["Our DFT code, r²SCAN relaxation in a fixed cell, 5 runs (26 atoms, 250 k-points, spin-polarised): from 33 s (1 step) to 62 s (3 steps) on 16 vCPUs (AMD EPYC), summing to 4.0 min."]}}